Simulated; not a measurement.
{"material": "amorphous Hf₀.₅Si₀.₅O₁.₂₂N₀.₅₂ on 4H-SiC", "family": "amorphous insulators on GaN and silicon carbide", "design": {"channel": "4H-SiC", "host": "Si", "guest": "Hf", "share": 0.5, "nitrogen": 0.3}, "what": "one periodic stack of amorphous Hf₀.₅Si₀.₅O₁.₂₂N₀.₅₂ and 4H-SiC(0001), with two interfaces", "formula": "Hf20C120H24N24O56Si140", "method": "Quenched from the melt with the learned potential PET-MAD, and partly relaxed in r²SCAN with the channel's inner planes held. The barriers use this stack's line-up, HSE06 edges for the channel, and dielectric-dependent PBE0 edges for the vibrating glass. The channel is two mirrored halves, whose backs are capped with hydrogen and face each other across a gap.", "check_against_measurements": {"summary": "Barriers for holes were compared with 18 photoemission values from three groups, mostly of simple oxides on GaN. A change of insulator within one group's values was 0.63 eV off, against 1.03 eV for predicting no change, but among the metal oxides alone it was hardly better than predicting no change. Barriers for electrons failed the same check (1.6 eV off, no better than no change), and oxynitrides, the interface's own dipole and the other properties are unchecked.", "properties": {"barrier for holes": {"bar": "missed, with an error in a change of 0.63 eV, where 0.5 was allowed and predicting no change gives 1.03", "least_change_taken_as_resolved": "0.65 eV"}}, "failed": {"barrier for electrons": "an error in a change of 1.63 eV, against a bar of 0.50 and 1.60 for predicting no change"}}, "known_limit": "Against 12 measured cases on GaN and SiC, ten of this method's conduction edges were within about 0.8 eV, as often high as low. MgO's was about 3 eV too low, and that of an oxide of Al and Ti 1.5 eV too high. So a change in the barrier for electrons between insulators was no better than predicting none.", "caveats": ["By our own rule, a cell is partly crystallised if its cations' strongest Bragg peak is over half a perfect crystal's. Glassy ones have 0.15 to 0.4 of it, and some lie between.", "The hybrid's gaps of these glasses can miss those of real films by about 2 eV either way. Silica's is 9.9 eV against a measured 8.9 (Afanas'ev and Stesmans, 2000), and MgO's barriers on GaN are 2.3 eV for holes and 0.1 for electrons, against a measured 1.2 and 2.8 (Supardan and colleagues, 2019)."], "against_photoemission": "This very pair wasn't compared. In the check's Al₂Hf₂O₇ on 4H-SiC, the insulator's conduction edge over the channel's valence edge is 0.24 eV below one group's measured value, and the barrier for holes is 1.01 eV above one group's measured value. In the check's HfO₂ on 4H-SiC, the insulator's conduction edge over the channel's valence edge is 0.23 eV above one group's measured value, and the barrier for holes is 0.57 eV above one group's measured value. In the check's SiO₂ on 4H-SiC, the insulator's conduction edge over the channel's valence edge is 0.13 eV above one group's measured value, and the barrier for holes is 0.88 eV above one group's measured value. Nitrogen moves the valence edge, and this design may miss by another amount.", "quench_ps": 13.8, "partly_crystallised": false, "strongest_bragg_peak_of_the_cations": 0.235, "barriers_ev": {"electrons": 1.138, "holes": 1.208}, "r2scan_gap_at_one_k_point_ev": 2.639, "largest_force_left_ev_angstrom": 0.095, "structure_from_learned_potential": {"lattice_angstrom": [[9.228, 5.328, 0.0], [-9.228, 5.328, 0.0], [0.0, 0.0, 45.417]], "sites_fractional": [["Si", 0.9994, 0.5078, 0.6042], ["Si", 0.1661, 0.8383, 0.604], ["Si", 0.9953, 0.0031, 0.6029], ["Si", 0.1691, 0.3401, 0.6048], ["Si", 0.3364, 0.6732, 0.603], ["Si", 0.3336, 0.1746, 0.6024], ["Si", 0.4984, 0.5037, 0.6038], ["Si", 0.6648, 0.8383, 0.6021], ["Si", 0.4987, 0.0035, 0.6017], ["Si", 0.6692, 0.337, 0.6042], ["Si", 0.8333, 0.6705, 0.6046], ["Si", 0.8333, 0.1697, 0.603], ["C", 0.1677, 0.671, 0.5903], ["C", 0.3325, 0.0052, 0.5895], ["C", 0.1635, 0.1702, 0.5899], ["C", 0.3339, 0.5048, 0.5898], ["C", 0.4996, 0.8371, 0.5879], ["C", 0.5023, 0.3389, 0.5898], ["C", 0.6663, 0.6701, 0.5905], ["C", 0.8319, 0.004, 0.5888], ["C", 0.6677, 0.1703, 0.5898], ["C", 0.8334, 0.5049, 0.5896], ["C", 0.9981, 0.837, 0.5901], ["C", 0.0, 0.3385, 0.5911], ["Si", 0.1667, 0.6673, 0.5483], ["Si", 0.3329, 0.0007, 0.5479], ["Si", 0.1658, 0.1671, 0.5481], ["Si", 0.3335, 0.5007, 0.5481], ["Si", 0.4998, 0.8335, 0.5472], ["Si", 0.5008, 0.3346, 0.5481], ["Si", 0.6666, 0.6668, 0.5483], ["Si", 0.833, 0.0007, 0.5474], ["Si", 0.6671, 0.1674, 0.5479], ["Si", 0.8333, 0.501, 0.5482], ["Si", 0.9995, 0.8337, 0.5482], ["Si", 1.0, 0.3343, 0.5485], ["C", 0.1667, 0.5, 0.5342], ["C", 0.3333, 0.8333, 0.5342], ["C", 0.1667, 1.0, 0.5342], ["C", 0.3333, 0.3333, 0.5342], ["C", 0.5, 0.6667, 0.5342], ["C", 0.5, 0.1667, 0.5342], ["C", 0.6667, 0.5, 0.5342], ["C", 0.8333, 0.8333, 0.5342], ["C", 0.6667, 1.0, 0.5342], ["C", 0.8333, 0.3333, 0.5342], ["C", 0.0, 0.6667, 0.5342], ["C", 0.0, 0.1667, 0.5342], ["Si", 0.1667, 0.5, 0.4925], ["Si", 0.3333, 0.8333, 0.4925], ["Si", 0.1667, 1.0, 0.4925], ["Si", 0.3333, 0.3333, 0.4925], ["Si", 0.5, 0.6667, 0.4925], ["Si", 0.5, 0.1667, 0.4925], ["Si", 0.6667, 0.5, 0.4925], ["Si", 0.8333, 0.8333, 0.4925], ["Si", 0.6667, 1.0, 0.4925], ["Si", 0.8333, 0.3333, 0.4925], ["Si", 0.0, 0.6667, 0.4925], ["Si", 0.0, 0.1667, 0.4925], ["C", 0.1667, 0.6667, 0.4786], ["C", 0.3333, 0.0, 0.4786], ["C", 0.1667, 0.1667, 0.4786], ["C", 0.3333, 0.5, 0.4786], ["C", 0.5, 0.8333, 0.4786], ["C", 0.5, 0.3333, 0.4786], ["C", 0.6667, 0.6667, 0.4786], ["C", 0.8333, 0.0, 0.4786], ["C", 0.6667, 0.1667, 0.4786], ["C", 0.8333, 0.5, 0.4786], ["C", 0.0, 0.8333, 0.4786], ["C", 0.0, 0.3333, 0.4786], ["Si", 0.1667, 0.6667, 0.4371], ["Si", 0.3333, 0.0, 0.4371], ["Si", 0.1667, 0.1667, 0.4371], ["Si", 0.3333, 0.5, 0.4371], ["Si", 0.5, 0.8333, 0.4371], ["Si", 0.5, 0.3333, 0.4371], ["Si", 0.6667, 0.6667, 0.4371], ["Si", 0.8333, 0.0, 0.4371], ["Si", 0.6667, 0.1667, 0.4371], ["Si", 0.8333, 0.5, 0.4371], ["Si", 0.0, 0.8333, 0.4371], ["Si", 0.0, 0.3333, 0.4371], ["C", 1.0, 0.5, 0.4233], ["C", 0.1667, 0.8333, 0.4233], ["C", 0.0, 0.0, 0.4233], ["C", 0.1667, 0.3333, 0.4233], ["C", 0.3333, 0.6667, 0.4233], ["C", 0.3333, 0.1667, 0.4233], ["C", 0.5, 0.5, 0.4233], ["C", 0.6667, 0.8333, 0.4233], ["C", 0.5, 1.0, 0.4233], ["C", 0.6667, 0.3333, 0.4233], ["C", 0.8333, 0.6667, 0.4233], ["C", 0.8333, 0.1667, 0.4233], ["Si", 1.0, 0.5, 0.3816], ["Si", 0.1667, 0.8333, 0.3816], ["Si", 0.0, 0.0, 0.3816], ["Si", 0.1667, 0.3333, 0.3816], ["Si", 0.3333, 0.6667, 0.3816], ["Si", 0.3333, 0.1667, 0.3816], ["Si", 0.5, 0.5, 0.3816], ["Si", 0.6667, 0.8333, 0.3816], ["Si", 0.5, 1.0, 0.3816], ["Si", 0.6667, 0.3333, 0.3816], ["Si", 0.8333, 0.6667, 0.3816], ["Si", 0.8333, 0.1667, 0.3816], ["C", 0.1667, 0.6667, 0.3678], ["C", 0.3333, 0.0, 0.3678], ["C", 0.1667, 0.1667, 0.3678], ["C", 0.3333, 0.5, 0.3678], ["C", 0.5, 0.8333, 0.3678], ["C", 0.5, 0.3333, 0.3678], ["C", 0.6667, 0.6667, 0.3678], ["C", 0.8333, 0.0, 0.3678], ["C", 0.6667, 0.1667, 0.3678], ["C", 0.8333, 0.5, 0.3678], ["C", 0.0, 0.8333, 0.3678], ["C", 0.0, 0.3333, 0.3678], ["H", 0.1667, 0.6667, 0.3442], ["H", 0.3333, 0.0, 0.3442], ["H", 0.1667, 0.1667, 0.3442], ["H", 0.3333, 0.5, 0.3442], ["H", 0.5, 0.8333, 0.3442], ["H", 0.5, 0.3333, 0.3442], ["H", 0.6667, 0.6667, 0.3442], ["H", 0.8333, 0.0, 0.3442], ["H", 0.6667, 0.1667, 0.3442], ["H", 0.8333, 0.5, 0.3442], ["H", 0.0, 0.8333, 0.3442], ["H", 0.0, 0.3333, 0.3442], ["Si", 0.9993, 0.4992, 0.0013], ["Si", 0.1685, 0.8371, 0.0024], ["Si", 0.0023, 0.9996, 0.9993], ["Si", 0.167, 0.3335, 0.9958], ["Si", 0.3306, 0.668, 0.9978], ["Si", 0.3327, 0.1649, 0.0032], ["Si", 0.5031, 0.4993, 0.0006], ["Si", 0.6685, 0.83, 0.0], ["Si", 0.4992, 0.9953, 0.9999], ["Si", 0.6619, 0.3268, 0.0008], ["Si", 0.8372, 0.6635, 0.9998], ["Si", 0.8355, 0.1652, 0.998], ["C", 0.1664, 0.6665, 0.0141], ["C", 0.3366, 0.0012, 0.0155], ["C", 0.166, 0.168, 0.0132], ["C", 0.3331, 0.4999, 0.0111], ["C", 0.4993, 0.8287, 0.0132], ["C", 0.5002, 0.3321, 0.0152], ["C", 0.6697, 0.6638, 0.0136], ["C", 0.8351, 1.0, 0.0132], ["C", 0.6683, 0.164, 0.013], ["C", 0.83, 0.4945, 0.0139], ["C", 0.9984, 0.8326, 0.0142], ["C", 0.0022, 0.3323, 0.0124], ["Si", 0.1671, 0.6666, 0.0556], ["Si", 0.3342, 0.0003, 0.0563], ["Si", 0.1659, 0.1673, 0.0552], ["Si", 0.3326, 0.4999, 0.0544], ["Si", 0.4995, 0.8321, 0.055], ["Si", 0.5004, 0.3333, 0.0563], ["Si", 0.6674, 0.6663, 0.0554], ["Si", 0.8338, 0.0004, 0.055], ["Si", 0.6674, 0.1662, 0.0551], ["Si", 0.8324, 0.4989, 0.0557], ["Si", 0.9991, 0.8333, 0.0556], ["Si", 0.0007, 0.3327, 0.0548], ["C", 0.1667, 0.5, 0.0692], ["C", 0.3333, 0.8333, 0.0692], ["C", 0.1667, 1.0, 0.0692], ["C", 0.3333, 0.3333, 0.0692], ["C", 0.5, 0.6667, 0.0692], ["C", 0.5, 0.1667, 0.0692], ["C", 0.6667, 0.5, 0.0692], ["C", 0.8333, 0.8333, 0.0692], ["C", 0.6667, 1.0, 0.0692], ["C", 0.8333, 0.3333, 0.0692], ["C", 0.0, 0.6667, 0.0692], ["C", 0.0, 0.1667, 0.0692], ["Si", 0.1667, 0.5, 0.1109], ["Si", 0.3333, 0.8333, 0.1109], ["Si", 0.1667, 1.0, 0.1109], ["Si", 0.3333, 0.3333, 0.1109], ["Si", 0.5, 0.6667, 0.1109], ["Si", 0.5, 0.1667, 0.1109], ["Si", 0.6667, 0.5, 0.1109], ["Si", 0.8333, 0.8333, 0.1109], ["Si", 0.6667, 1.0, 0.1109], ["Si", 0.8333, 0.3333, 0.1109], ["Si", 0.0, 0.6667, 0.1109], ["Si", 0.0, 0.1667, 0.1109], ["C", 0.1667, 0.6667, 0.1248], ["C", 0.3333, 0.0, 0.1248], ["C", 0.1667, 0.1667, 0.1248], ["C", 0.3333, 0.5, 0.1248], ["C", 0.5, 0.8333, 0.1248], ["C", 0.5, 0.3333, 0.1248], ["C", 0.6667, 0.6667, 0.1248], ["C", 0.8333, 0.0, 0.1248], ["C", 0.6667, 0.1667, 0.1248], ["C", 0.8333, 0.5, 0.1248], ["C", 0.0, 0.8333, 0.1248], ["C", 0.0, 0.3333, 0.1248], ["Si", 0.1667, 0.6667, 0.1663], ["Si", 0.3333, 0.0, 0.1663], ["Si", 0.1667, 0.1667, 0.1663], ["Si", 0.3333, 0.5, 0.1663], ["Si", 0.5, 0.8333, 0.1663], ["Si", 0.5, 0.3333, 0.1663], ["Si", 0.6667, 0.6667, 0.1663], ["Si", 0.8333, 0.0, 0.1663], ["Si", 0.6667, 0.1667, 0.1663], ["Si", 0.8333, 0.5, 0.1663], ["Si", 0.0, 0.8333, 0.1663], ["Si", 0.0, 0.3333, 0.1663], ["C", 1.0, 0.5, 0.1801], ["C", 0.1667, 0.8333, 0.1801], ["C", 0.0, 0.0, 0.1801], ["C", 0.1667, 0.3333, 0.1801], ["C", 0.3333, 0.6667, 0.1801], ["C", 0.3333, 0.1667, 0.1801], ["C", 0.5, 0.5, 0.1801], ["C", 0.6667, 0.8333, 0.1801], ["C", 0.5, 1.0, 0.1801], ["C", 0.6667, 0.3333, 0.1801], ["C", 0.8333, 0.6667, 0.1801], ["C", 0.8333, 0.1667, 0.1801], ["Si", 1.0, 0.5, 0.2218], ["Si", 0.1667, 0.8333, 0.2218], ["Si", 0.0, 0.0, 0.2218], ["Si", 0.1667, 0.3333, 0.2218], ["Si", 0.3333, 0.6667, 0.2218], ["Si", 0.3333, 0.1667, 0.2218], ["Si", 0.5, 0.5, 0.2218], ["Si", 0.6667, 0.8333, 0.2218], ["Si", 0.5, 1.0, 0.2218], ["Si", 0.6667, 0.3333, 0.2218], ["Si", 0.8333, 0.6667, 0.2218], ["Si", 0.8333, 0.1667, 0.2218], ["C", 0.1667, 0.6667, 0.2356], ["C", 0.3333, 0.0, 0.2356], ["C", 0.1667, 0.1667, 0.2356], ["C", 0.3333, 0.5, 0.2356], ["C", 0.5, 0.8333, 0.2356], ["C", 0.5, 0.3333, 0.2356], ["C", 0.6667, 0.6667, 0.2356], ["C", 0.8333, 0.0, 0.2356], ["C", 0.6667, 0.1667, 0.2356], ["C", 0.8333, 0.5, 0.2356], ["C", 0.0, 0.8333, 0.2356], ["C", 0.0, 0.3333, 0.2356], ["H", 0.1667, 0.6667, 0.2592], ["H", 0.3333, 0.0, 0.2592], ["H", 0.1667, 0.1667, 0.2592], ["H", 0.3333, 0.5, 0.2592], ["H", 0.5, 0.8333, 0.2592], ["H", 0.5, 0.3333, 0.2592], ["H", 0.6667, 0.6667, 0.2592], ["H", 0.8333, 0.0, 0.2592], ["H", 0.6667, 0.1667, 0.2592], ["H", 0.8333, 0.5, 0.2592], ["H", 0.0, 0.8333, 0.2592], ["H", 0.0, 0.3333, 0.2592], ["Si", 0.0331, 0.6948, 0.7852], ["Hf", 0.3874, 0.1333, 0.877], ["Hf", 0.9582, 0.3849, 0.8259], ["O", 0.3435, 0.1852, 0.9663], ["O", 0.0139, 0.0091, 0.9628], ["Hf", 0.2108, 0.0239, 0.6652], ["Si", 0.5432, 0.8638, 0.887], ["O", 0.4561, 0.0671, 0.912], ["Hf", 0.0041, 0.031, 0.7124], ["N", 0.0004, 0.1311, 0.9136], ["O", 0.0358, 0.2954, 0.7871], ["O", 0.9398, 0.4645, 0.8632], ["O", 0.3303, 0.7304, 0.8377], ["O", 0.7222, 0.5731, 0.8506], ["Si", 0.6981, 0.4974, 0.7685], ["O", 0.8567, 0.6521, 0.9638], ["O", 0.9414, 0.1785, 0.7324], ["N", 0.6637, 0.8615, 0.6404], ["O", 0.7157, 0.1153, 0.7637], ["O", 0.0847, 0.0181, 0.7516], ["O", 0.1792, 0.86, 0.9677], ["Si", 0.1913, 0.3325, 0.8063], ["O", 0.2308, 0.1832, 0.8827], ["O", 0.3798, 0.181, 0.7558], ["O", 0.8372, 0.158, 0.6413], ["O", 0.1905, 0.7727, 0.7676], ["O", 0.3298, 0.1871, 0.6381], ["O", 0.7257, 0.2395, 0.888], ["O", 0.4269, 0.2969, 0.9185], ["O", 0.6894, 0.2032, 0.7009], ["O", 0.6653, 0.3445, 0.7523], ["Hf", 0.8475, 0.3389, 0.6694], ["Si", 0.359, 0.8805, 0.7049], ["N", 0.2014, 0.7133, 0.7004], ["Si", 0.3921, 0.9046, 0.8342], ["N", 0.8121, 0.9909, 0.6923], ["Si", 0.0356, 0.8006, 0.9016], ["Hf", 0.4005, 0.5434, 0.751], ["O", 0.4517, 0.4674, 0.8358], ["Hf", 0.8009, 0.768, 0.8666], ["O", 0.0447, 0.8203, 0.8073], ["Si", 0.8755, 0.3984, 0.8949], ["N", 0.6843, 0.3384, 0.6417], ["O", 0.1876, 0.3551, 0.6401], ["Hf", 0.0285, 0.6934, 0.6721], ["N", 0.6713, 0.9657, 0.912], ["Hf", 0.6882, 0.0444, 0.7231], ["N", 0.5845, 0.747, 0.8693], ["N", 0.0843, 0.6887, 0.9212], ["N", 0.4445, 0.9632, 0.7983], ["Hf", 0.1925, 0.1562, 0.9295], ["O", 0.3113, 0.6715, 0.9614], ["O", 0.2973, 0.4996, 0.894], ["Hf", 0.6601, 0.4839, 0.6644], ["Hf", 0.6466, 0.1156, 0.9339], ["Hf", 0.8249, 0.9316, 0.9336], ["N", 0.7364, 0.2333, 0.8237], ["Hf", 0.0451, 0.1674, 0.8672], ["O", 0.0381, 0.421, 0.6894], ["Si", 0.4916, 0.3297, 0.9511], ["O", 0.5103, 0.4788, 0.9645], ["O", 0.4965, 0.9872, 0.6376], ["N", 0.3555, 0.03, 0.693], ["O", 0.314, 0.4765, 0.7908], ["N", 0.1562, 0.84, 0.6411], ["Hf", 0.3139, 0.8836, 0.9354], ["Si", 0.1779, 0.5434, 0.7076], ["Si", 0.2244, 0.1591, 0.7644], ["O", 0.0267, 0.8716, 0.6911], ["O", 0.9921, 0.5032, 0.9651], ["Si", 0.703, 0.1402, 0.8562], ["O", 0.4972, 0.5006, 0.6407], ["Si", 0.9927, 0.2554, 0.9377], ["O", 0.8148, 0.4741, 0.9183], ["O", 0.9939, 0.5161, 0.6404], ["N", 0.1366, 0.3525, 0.8397], ["Si", 0.0623, 0.3107, 0.7513], ["O", 0.1658, 0.1732, 0.6883], ["N", 0.4571, 0.9541, 0.7369], ["O", 0.1222, 0.4787, 0.7423], ["O", 0.2127, 0.2957, 0.7474], ["O", 0.6346, 0.42, 0.8015], ["N", 0.2784, 0.9703, 0.846], ["O", 0.6297, 0.3117, 0.9631], ["O", 0.6842, 0.8211, 0.965], ["Si", 0.5032, 0.8495, 0.652], ["N", 0.4936, 0.9876, 0.963], ["Si", 0.5854, 0.4386, 0.8355], ["O", 0.8711, 0.6258, 0.7682], ["Hf", 0.6084, 0.178, 0.7879], ["O", 0.376, 0.7768, 0.9039], ["N", 0.3282, 0.5249, 0.7051], ["Si", 0.8217, 0.9969, 0.6556], ["O", 0.8443, 0.1204, 0.8579], ["O", 0.0167, 0.5532, 0.8017], ["N", 0.0024, 0.3806, 0.9136], ["O", 0.4966, 0.8709, 0.6873], ["O", 0.5921, 0.554, 0.7559], ["Hf", 0.3242, 0.3838, 0.6742], ["Hf", 0.4991, 0.2118, 0.718], ["O", 0.9997, 0.9783, 0.846], ["Si", 0.0949, 0.887, 0.8405], ["N", 0.8387, 0.1658, 0.9593], ["Hf", 0.2076, 0.5576, 0.9237], ["N", 0.0071, 0.7623, 0.8659], ["O", 0.8298, 0.6651, 0.6411], ["O", 0.531, 0.2849, 0.8517], ["N", 0.5367, 0.9869, 0.8598], ["N", 0.4931, 0.3641, 0.6935], ["O", 0.967, 0.0013, 0.6397], ["N", 0.1578, 0.3285, 0.9564], ["N", 0.8733, 0.8001, 0.9092], ["O", 0.2136, 0.1933, 0.7992], ["Hf", 0.3808, 0.5851, 0.8554], ["O", 0.8368, 0.5127, 0.688], ["Si", 0.3722, 0.8512, 0.7683], ["Si", 0.9344, 0.5854, 0.9427], ["O", 0.4181, 0.7263, 0.7629], ["O", 0.1803, 0.9619, 0.9133], ["O", 0.3672, 0.6987, 0.6392]]}, "structure_after_r2scan": {"lattice_angstrom": [[9.228, 5.328, 0.0], [-9.228, 5.328, 0.0], [0.0, 0.0, 45.417]], "sites_fractional": [["Si", 0.9988, 0.5042, 0.6041], ["Si", 0.1652, 0.8349, 0.6042], ["Si", 0.9946, 0.0001, 0.6028], ["Si", 0.1684, 0.3368, 0.6047], ["Si", 0.3357, 0.6699, 0.6028], ["Si", 0.333, 0.1711, 0.6025], ["Si", 0.4976, 0.5005, 0.6038], ["Si", 0.6642, 0.8354, 0.602], ["Si", 0.4977, 0.0002, 0.6018], ["Si", 0.6684, 0.3338, 0.6042], ["Si", 0.8326, 0.6675, 0.6044], ["Si", 0.8326, 0.1664, 0.6029], ["C", 0.1672, 0.6681, 0.5903], ["C", 0.332, 0.0025, 0.5896], ["C", 0.1633, 0.1674, 0.5899], ["C", 0.3332, 0.5019, 0.5898], ["C", 0.4989, 0.8345, 0.5878], ["C", 0.5014, 0.3359, 0.5898], ["C", 0.6655, 0.6675, 0.5905], ["C", 0.8316, 0.0014, 0.5886], ["C", 0.6668, 0.1669, 0.5898], ["C", 0.8331, 0.5022, 0.5895], ["C", 0.9978, 0.8345, 0.5901], ["C", 0.9994, 0.3354, 0.5911], ["Si", 0.1666, 0.6668, 0.5484], ["Si", 0.3328, 0.0002, 0.548], ["Si", 0.1657, 0.1666, 0.5482], ["Si", 0.3334, 0.5002, 0.5482], ["Si", 0.4997, 0.8332, 0.5472], ["Si", 0.5007, 0.3341, 0.5482], ["Si", 0.6664, 0.6663, 0.5483], ["Si", 0.833, 0.0003, 0.5474], ["Si", 0.6669, 0.1669, 0.548], ["Si", 0.8333, 0.5006, 0.5482], ["Si", 0.9994, 0.8333, 0.5483], ["Si", 0.9999, 0.3337, 0.5486], ["C", 0.1667, 0.5, 0.5342], ["C", 0.3333, 0.8333, 0.5342], ["C", 0.1667, 1.0, 0.5342], ["C", 0.3333, 0.3333, 0.5342], ["C", 0.5, 0.6667, 0.5342], ["C", 0.5, 0.1667, 0.5342], ["C", 0.6667, 0.5, 0.5342], ["C", 0.8333, 0.8333, 0.5342], ["C", 0.6667, 1.0, 0.5342], ["C", 0.8333, 0.3333, 0.5342], ["C", 0.0, 0.6667, 0.5342], ["C", 0.0, 0.1667, 0.5342], ["Si", 0.1667, 0.5, 0.4925], ["Si", 0.3333, 0.8333, 0.4925], ["Si", 0.1667, 1.0, 0.4925], ["Si", 0.3333, 0.3333, 0.4925], ["Si", 0.5, 0.6667, 0.4925], ["Si", 0.5, 0.1667, 0.4925], ["Si", 0.6667, 0.5, 0.4925], ["Si", 0.8333, 0.8333, 0.4925], ["Si", 0.6667, 1.0, 0.4925], ["Si", 0.8333, 0.3333, 0.4925], ["Si", 0.0, 0.6667, 0.4925], ["Si", 0.0, 0.1667, 0.4925], ["C", 0.1667, 0.6667, 0.4786], ["C", 0.3333, 0.0, 0.4786], ["C", 0.1667, 0.1667, 0.4786], ["C", 0.3333, 0.5, 0.4786], ["C", 0.5, 0.8333, 0.4786], ["C", 0.5, 0.3333, 0.4786], ["C", 0.6667, 0.6667, 0.4786], ["C", 0.8333, 0.0, 0.4786], ["C", 0.6667, 0.1667, 0.4786], ["C", 0.8333, 0.5, 0.4786], ["C", 0.0, 0.8333, 0.4786], ["C", 0.0, 0.3333, 0.4786], ["Si", 0.1667, 0.6667, 0.4371], ["Si", 0.3333, 0.0, 0.4371], ["Si", 0.1667, 0.1667, 0.4371], ["Si", 0.3333, 0.5, 0.4371], ["Si", 0.5, 0.8333, 0.4371], ["Si", 0.5, 0.3333, 0.4371], ["Si", 0.6667, 0.6667, 0.4371], ["Si", 0.8333, 0.0, 0.4371], ["Si", 0.6667, 0.1667, 0.4371], ["Si", 0.8333, 0.5, 0.4371], ["Si", 0.0, 0.8333, 0.4371], ["Si", 0.0, 0.3333, 0.4371], ["C", 1.0, 0.5, 0.4233], ["C", 0.1667, 0.8333, 0.4233], ["C", 0.0, 0.0, 0.4233], ["C", 0.1667, 0.3333, 0.4233], ["C", 0.3333, 0.6667, 0.4233], ["C", 0.3333, 0.1667, 0.4233], ["C", 0.5, 0.5, 0.4233], ["C", 0.6667, 0.8333, 0.4233], ["C", 0.5, 1.0, 0.4233], ["C", 0.6667, 0.3333, 0.4233], ["C", 0.8333, 0.6667, 0.4233], ["C", 0.8333, 0.1667, 0.4233], ["Si", 1.0, 0.5, 0.3816], ["Si", 0.1667, 0.8333, 0.3816], ["Si", 0.0, 0.0, 0.3816], ["Si", 0.1667, 0.3333, 0.3816], ["Si", 0.3333, 0.6667, 0.3816], ["Si", 0.3333, 0.1667, 0.3816], ["Si", 0.5, 0.5, 0.3816], ["Si", 0.6667, 0.8333, 0.3816], ["Si", 0.5, 1.0, 0.3816], ["Si", 0.6667, 0.3333, 0.3816], ["Si", 0.8333, 0.6667, 0.3816], ["Si", 0.8333, 0.1667, 0.3816], ["C", 0.1667, 0.6667, 0.3678], ["C", 0.3333, 0.0, 0.3678], ["C", 0.1667, 0.1667, 0.3678], ["C", 0.3333, 0.5, 0.3678], ["C", 0.5, 0.8333, 0.3678], ["C", 0.5, 0.3333, 0.3678], ["C", 0.6667, 0.6667, 0.3678], ["C", 0.8333, 0.0, 0.3678], ["C", 0.6667, 0.1667, 0.3678], ["C", 0.8333, 0.5, 0.3678], ["C", 0.0, 0.8333, 0.3678], ["C", 0.0, 0.3333, 0.3678], ["H", 0.1667, 0.6667, 0.3442], ["H", 0.3333, 0.0, 0.3442], ["H", 0.1667, 0.1667, 0.3442], ["H", 0.3333, 0.5, 0.3442], ["H", 0.5, 0.8333, 0.3442], ["H", 0.5, 0.3333, 0.3442], ["H", 0.6667, 0.6667, 0.3442], ["H", 0.8333, 0.0, 0.3442], ["H", 0.6667, 0.1667, 0.3442], ["H", 0.8333, 0.5, 0.3442], ["H", 0.0, 0.8333, 0.3442], ["H", 0.0, 0.3333, 0.3442], ["Si", 0.9986, 0.4982, 0.0015], ["Si", 0.1686, 0.8365, 0.0023], ["Si", 0.0023, 0.9985, 0.9994], ["Si", 0.1668, 0.3331, 0.996], ["Si", 0.3306, 0.6675, 0.9981], ["Si", 0.3324, 0.1644, 0.0033], ["Si", 0.5025, 0.4988, 0.0005], ["Si", 0.6691, 0.8295, 0.0002], ["Si", 0.5, 0.9954, 0.9999], ["Si", 0.6621, 0.3272, 0.001], ["Si", 0.8373, 0.6625, 0.9997], ["Si", 0.8356, 0.1646, 0.9981], ["C", 0.1659, 0.6659, 0.0142], ["C", 0.3367, 0.0009, 0.0155], ["C", 0.166, 0.1673, 0.0133], ["C", 0.3333, 0.4997, 0.0113], ["C", 0.4999, 0.8287, 0.0133], ["C", 0.4998, 0.332, 0.0153], ["C", 0.6695, 0.663, 0.0135], ["C", 0.8353, 0.9994, 0.0133], ["C", 0.6686, 0.1643, 0.013], ["C", 0.8299, 0.4943, 0.0142], ["C", 0.9986, 0.8316, 0.0141], ["C", 0.002, 0.3319, 0.0126], ["Si", 0.1669, 0.6665, 0.0555], ["Si", 0.3343, 0.0002, 0.0562], ["Si", 0.1658, 0.1671, 0.0552], ["Si", 0.3327, 0.4998, 0.0544], ["Si", 0.4996, 0.832, 0.055], ["Si", 0.5003, 0.3333, 0.0562], ["Si", 0.6674, 0.666, 0.0553], ["Si", 0.8338, 0.0002, 0.0549], ["Si", 0.6674, 0.1662, 0.0551], ["Si", 0.8322, 0.4987, 0.0557], ["Si", 0.999, 0.833, 0.0555], ["Si", 0.0006, 0.3325, 0.0547], ["C", 0.1667, 0.5, 0.0692], ["C", 0.3333, 0.8333, 0.0692], ["C", 0.1667, 1.0, 0.0692], ["C", 0.3333, 0.3333, 0.0692], ["C", 0.5, 0.6667, 0.0692], ["C", 0.5, 0.1667, 0.0692], ["C", 0.6667, 0.5, 0.0692], ["C", 0.8333, 0.8333, 0.0692], ["C", 0.6667, 1.0, 0.0692], ["C", 0.8333, 0.3333, 0.0692], ["C", 0.0, 0.6667, 0.0692], ["C", 0.0, 0.1667, 0.0692], ["Si", 0.1667, 0.5, 0.1109], ["Si", 0.3333, 0.8333, 0.1109], ["Si", 0.1667, 1.0, 0.1109], ["Si", 0.3333, 0.3333, 0.1109], ["Si", 0.5, 0.6667, 0.1109], ["Si", 0.5, 0.1667, 0.1109], ["Si", 0.6667, 0.5, 0.1109], ["Si", 0.8333, 0.8333, 0.1109], ["Si", 0.6667, 1.0, 0.1109], ["Si", 0.8333, 0.3333, 0.1109], ["Si", 0.0, 0.6667, 0.1109], ["Si", 0.0, 0.1667, 0.1109], ["C", 0.1667, 0.6667, 0.1248], ["C", 0.3333, 0.0, 0.1248], ["C", 0.1667, 0.1667, 0.1248], ["C", 0.3333, 0.5, 0.1248], ["C", 0.5, 0.8333, 0.1248], ["C", 0.5, 0.3333, 0.1248], ["C", 0.6667, 0.6667, 0.1248], ["C", 0.8333, 0.0, 0.1248], ["C", 0.6667, 0.1667, 0.1248], ["C", 0.8333, 0.5, 0.1248], ["C", 0.0, 0.8333, 0.1248], ["C", 0.0, 0.3333, 0.1248], ["Si", 0.1667, 0.6667, 0.1663], ["Si", 0.3333, 0.0, 0.1663], ["Si", 0.1667, 0.1667, 0.1663], ["Si", 0.3333, 0.5, 0.1663], ["Si", 0.5, 0.8333, 0.1663], ["Si", 0.5, 0.3333, 0.1663], ["Si", 0.6667, 0.6667, 0.1663], ["Si", 0.8333, 0.0, 0.1663], ["Si", 0.6667, 0.1667, 0.1663], ["Si", 0.8333, 0.5, 0.1663], ["Si", 0.0, 0.8333, 0.1663], ["Si", 0.0, 0.3333, 0.1663], ["C", 1.0, 0.5, 0.1801], ["C", 0.1667, 0.8333, 0.1801], ["C", 0.0, 0.0, 0.1801], ["C", 0.1667, 0.3333, 0.1801], ["C", 0.3333, 0.6667, 0.1801], ["C", 0.3333, 0.1667, 0.1801], ["C", 0.5, 0.5, 0.1801], ["C", 0.6667, 0.8333, 0.1801], ["C", 0.5, 1.0, 0.1801], ["C", 0.6667, 0.3333, 0.1801], ["C", 0.8333, 0.6667, 0.1801], ["C", 0.8333, 0.1667, 0.1801], ["Si", 1.0, 0.5, 0.2218], ["Si", 0.1667, 0.8333, 0.2218], ["Si", 0.0, 0.0, 0.2218], ["Si", 0.1667, 0.3333, 0.2218], ["Si", 0.3333, 0.6667, 0.2218], ["Si", 0.3333, 0.1667, 0.2218], ["Si", 0.5, 0.5, 0.2218], ["Si", 0.6667, 0.8333, 0.2218], ["Si", 0.5, 1.0, 0.2218], ["Si", 0.6667, 0.3333, 0.2218], ["Si", 0.8333, 0.6667, 0.2218], ["Si", 0.8333, 0.1667, 0.2218], ["C", 0.1667, 0.6667, 0.2356], ["C", 0.3333, 0.0, 0.2356], ["C", 0.1667, 0.1667, 0.2356], ["C", 0.3333, 0.5, 0.2356], ["C", 0.5, 0.8333, 0.2356], ["C", 0.5, 0.3333, 0.2356], ["C", 0.6667, 0.6667, 0.2356], ["C", 0.8333, 0.0, 0.2356], ["C", 0.6667, 0.1667, 0.2356], ["C", 0.8333, 0.5, 0.2356], ["C", 0.0, 0.8333, 0.2356], ["C", 0.0, 0.3333, 0.2356], ["H", 0.1667, 0.6667, 0.2592], ["H", 0.3333, 0.0, 0.2592], ["H", 0.1667, 0.1667, 0.2592], ["H", 0.3333, 0.5, 0.2592], ["H", 0.5, 0.8333, 0.2592], ["H", 0.5, 0.3333, 0.2592], ["H", 0.6667, 0.6667, 0.2592], ["H", 0.8333, 0.0, 0.2592], ["H", 0.6667, 0.1667, 0.2592], ["H", 0.8333, 0.5, 0.2592], ["H", 0.0, 0.8333, 0.2592], ["H", 0.0, 0.3333, 0.2592], ["Si", 0.032, 0.6815, 0.7851], ["Hf", 0.3888, 0.126, 0.8768], ["Hf", 0.9566, 0.3721, 0.8261], ["O", 0.3435, 0.1859, 0.9664], ["O", 0.0137, 0.0063, 0.963], ["Hf", 0.2125, 0.0168, 0.6656], ["Si", 0.5446, 0.8567, 0.8872], ["O", 0.4565, 0.0597, 0.9118], ["Hf", 0.0032, 0.021, 0.7124], ["N", 0.0031, 0.1279, 0.9137], ["O", 0.0363, 0.2842, 0.7874], ["O", 0.9398, 0.456, 0.8629], ["O", 0.3303, 0.7223, 0.8384], ["O", 0.724, 0.5657, 0.8501], ["Si", 0.6972, 0.4885, 0.7681], ["O", 0.8561, 0.6483, 0.9637], ["O", 0.9419, 0.1664, 0.733], ["N", 0.6626, 0.8581, 0.6401], ["O", 0.7143, 0.1098, 0.7631], ["O", 0.085, 0.0085, 0.7516], ["O", 0.1812, 0.8603, 0.9676], ["Si", 0.1921, 0.3226, 0.8067], ["O", 0.2322, 0.1753, 0.8826], ["O", 0.3804, 0.1693, 0.7562], ["O", 0.8358, 0.1533, 0.6412], ["O", 0.189, 0.7598, 0.7676], ["O", 0.3284, 0.1798, 0.6383], ["O", 0.725, 0.2335, 0.888], ["O", 0.4294, 0.2924, 0.9185], ["O", 0.6884, 0.1949, 0.701], ["O", 0.6638, 0.3363, 0.7519], ["Hf", 0.8441, 0.331, 0.6696], ["Si", 0.3579, 0.8704, 0.7052], ["N", 0.1999, 0.7039, 0.7005], ["Si", 0.392, 0.8963, 0.8344], ["N", 0.8125, 0.9849, 0.6921], ["Si", 0.036, 0.7943, 0.9018], ["Hf", 0.3981, 0.5316, 0.7511], ["O", 0.4528, 0.4596, 0.8362], ["Hf", 0.8006, 0.7596, 0.8662], ["O", 0.0435, 0.8059, 0.8075], ["Si", 0.8757, 0.3929, 0.8947], ["N", 0.6824, 0.3342, 0.6417], ["O", 0.1848, 0.3483, 0.6401], ["Hf", 0.0282, 0.6846, 0.6721], ["N", 0.6732, 0.9619, 0.9121], ["Hf", 0.6864, 0.035, 0.723], ["N", 0.5854, 0.7386, 0.8696], ["N", 0.0849, 0.6833, 0.9216], ["N", 0.4436, 0.9526, 0.7984], ["Hf", 0.1938, 0.1492, 0.9294], ["O", 0.3115, 0.6712, 0.9618], ["O", 0.2964, 0.4942, 0.8942], ["Hf", 0.6594, 0.48, 0.6644], ["Hf", 0.6489, 0.1131, 0.9335], ["Hf", 0.8257, 0.9259, 0.9335], ["N", 0.7339, 0.2236, 0.8232], ["Hf", 0.0461, 0.1569, 0.867], ["O", 0.0342, 0.414, 0.6895], ["Si", 0.4923, 0.329, 0.9511], ["O", 0.5084, 0.477, 0.9644], ["O", 0.4935, 0.9809, 0.6377], ["N", 0.3542, 0.0204, 0.6936], ["O", 0.3147, 0.4665, 0.7911], ["N", 0.1552, 0.8338, 0.6414], ["Hf", 0.3163, 0.8783, 0.9358], ["Si", 0.176, 0.5337, 0.7077], ["Si", 0.2248, 0.1483, 0.7647], ["O", 0.0264, 0.8629, 0.6909], ["O", 0.9883, 0.4979, 0.9654], ["Si", 0.7024, 0.1337, 0.8559], ["O", 0.4966, 0.495, 0.6407], ["Si", 0.9933, 0.2511, 0.9379], ["O", 0.8147, 0.4698, 0.918], ["O", 0.9929, 0.5098, 0.6404], ["N", 0.1389, 0.3436, 0.8402], ["Si", 0.0627, 0.2995, 0.7516], ["O", 0.1648, 0.1642, 0.6887], ["N", 0.4567, 0.9417, 0.7371], ["O", 0.1204, 0.4667, 0.7423], ["O", 0.2144, 0.2865, 0.7479], ["O", 0.6326, 0.4126, 0.801], ["N", 0.2785, 0.9623, 0.8461], ["O", 0.63, 0.312, 0.9634], ["O", 0.686, 0.8204, 0.9652], ["Si", 0.502, 0.8438, 0.6517], ["N", 0.4953, 0.9889, 0.9629], ["Si", 0.5864, 0.4308, 0.8352], ["O", 0.8707, 0.6148, 0.7679], ["Hf", 0.6046, 0.1675, 0.7876], ["O", 0.3793, 0.7712, 0.9047], ["N", 0.3249, 0.5137, 0.7051], ["Si", 0.8207, 0.9914, 0.6555], ["O", 0.849, 0.1218, 0.8578], ["O", 0.0136, 0.5384, 0.8014], ["N", 0.0013, 0.3762, 0.914], ["O", 0.4955, 0.8621, 0.6872], ["O", 0.5936, 0.5483, 0.7555], ["Hf", 0.3205, 0.3739, 0.6739], ["Hf", 0.4999, 0.2052, 0.7177], ["O", 0.999, 0.9685, 0.8455], ["Si", 0.0946, 0.8758, 0.8404], ["N", 0.8389, 0.1622, 0.9594], ["Hf", 0.2081, 0.5511, 0.9243], ["N", 0.0073, 0.7539, 0.8663], ["O", 0.8269, 0.6599, 0.6408], ["O", 0.5324, 0.2769, 0.8513], ["N", 0.5375, 0.9792, 0.86], ["N", 0.4914, 0.3559, 0.6934], ["O", 0.9656, 0.9966, 0.6396], ["N", 0.158, 0.3292, 0.9567], ["N", 0.874, 0.7954, 0.909], ["O", 0.2149, 0.1835, 0.7995], ["Hf", 0.3794, 0.5757, 0.8554], ["O", 0.8344, 0.5058, 0.6877], ["Si", 0.3711, 0.8399, 0.7684], ["Si", 0.9332, 0.5805, 0.9427], ["O", 0.4161, 0.714, 0.763], ["O", 0.1796, 0.9557, 0.9135], ["O", 0.3665, 0.6931, 0.6389]]}, "definitions": "The barrier for holes is the channel's valence edge less the insulator's, and that for electrons is the insulator's conduction edge less the channel's. By our own rule, the glass's valence edge passes over one filled level for every 20 anions, which in oxides usually puts it 0.2 to 0.7 eV under the highest, and with nitrogen can put it further. Its conduction edge passes over up to as many empty levels that are spread over fewer than ten atoms.", "run_times": ["r²SCAN and HSE06 on the channel's crystal (8 atoms): 8 s on 16 vCPUs (Intel Xeon).", "melt, quench and vibrations of the glass with PET-MAD, 6 runs (115 atoms): 854 to 1,051 s each on 4 vCPUs (Intel Xeon).", "r²SCAN relaxation of the glass in the DFT code, 6 runs (115 atoms): 236 to 653 s each on 16 vCPUs (AMD EPYC, Intel Xeon).", "levels of the glass in the DFT code, once with HSE06 and twice with dielectric-dependent PBE0, 6 runs (115 atoms): 371 to 862 s each on 16 vCPUs (AMD EPYC, Intel Xeon).", "melt and quench of the insulator on the channel with PET-MAD, 10 runs (288 atoms): 654 to 2,501 s each on 16 vCPUs (AMD EPYC, Intel Xeon).", "r²SCAN relaxation of the stack in the DFT code, 10 runs (384 atoms): 278 to 781 s each on 16 vCPUs (AMD EPYC, Intel Xeon)."]}